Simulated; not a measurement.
{"formula": "Fr2KSbBr6", "space_group": "Fm-3m", "property": "refractive index and optical absorption", "method": {"name": "r²SCAN+rVV10 by independent particles, moved to HSE06's gap, without excitons, local fields, phonons or spin–orbit coupling", "program": "dft", "known_error": "In our tests on 54 crystals with direct gaps over 1.2 eV, it missed the refractive index measured below the gap by 3% on average, while Abbe numbers were about a quarter too high, and absorption near the edge was often only half the measured."}, "notes": ["The onsets share the error of HSE06's gap. In our tests on 31 oxides and halides of Zn, Cd, Ga, In, Ge, Sn or Sb, HSE06's gap was nearly always narrower than the measured one, by 0.55 eV on average.", "The remaining notes are on the crystal's structure and ground state.", "Nearly all the compounds of Fr from which the hull is built are copies of like elements' compounds, so a missing competing phase is likelier than usual.", "The gap of a halide in r²SCAN+rVV10 is typically 25 to 35% too narrow, by our tests.", "With spin–orbit coupling a gap in r²SCAN+rVV10 is usually too narrow, so it needn't be nearer the real one than the gap without."], "caution": "Some of these results are doubtful; see the notes after them.", "values": {"refractive_index_at_long_wavelengths": 1.91, "electronic_permittivity": 3.65, "refractive_index_at_589_nm": 1.99, "abbe_number": 14, "onset_of_direct_absorption_at_1_per_μm_eV": 3.6, "onset_above_band_gap_eV": 0.0, "onset_of_direct_absorption_at_10_per_μm_eV": 3.78, "direct_absorption_at_589_nm_per_μm": 0, "efficiency_of_an_ideal_solar_cell_0.5_μm_thick_by_direct_absorption_percent": 0.9}, "structure": {"cell": {"a": 11.683}, "sites": [["Fr", "8c", 0.25, 0.25, 0.25], ["K", "4a", 0, 0, 0], ["Sb", "4b", 0.5, 0.5, 0.5], ["Br", "24e", 0.2619, 0, 0]], "relaxed_in": "r²SCAN+rVV10", "starting_structure": "a guess, made by putting other elements into another crystal's structure, with its cell estimated from like compounds, by learned potentials and a fit to DFT's volumes"}, "ground_state": {"method": "r²SCAN+rVV10", "program": "dft", "energy_above_hull_meV_per_atom": 35, "magnetic_order": "none"}, "notes_on_the_results": {"notes": ["Every transition is moved up by 0.45 eV, which makes the least direct gap 3.60 eV, as in HSE06. That is also its band gap.", "The transition across r²SCAN+rVV10's least direct gap, at L, is allowed: its Kane energy 2|p|²/m is 1.83 eV, as a mean over polarisations.", "Up to 11 eV, the mean ε₂, smoothed by 0.1 eV, has 5 peaks, of which the lowest in energy and the most prominent are 6.3 at 4.4 eV, 7.2 at 6.1 eV, 4.6 at 8.4 eV and 3.0 at 10.4 eV.", "Spin–orbit coupling, which is left out, narrows the least direct gap by 0.13 eV, and may move the onsets by as much."]}, "run_times": {"this_property": ["HSE06 single point with band energies (10 atoms, 16 k-points, bands at 2 k-points): 10 s on 16 vCPUs (Intel Xeon).", "r²SCAN+rVV10 single point with independent-particle optics, 2 runs (10 atoms, 4×4×4 k-mesh): 70 s (1 k-point for the optics, 27 empty bands) and 11 min (67 empty bands, k·p interpolation between the k-points) on 4 vCPUs (Intel Xeon).", "Together these used 51 vCPU-minutes."]}}